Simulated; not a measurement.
{"formula": "KFeCl3", "space_group": "Pnma", "property": "lattice thermal conductivity", "of": {"temperature_K": 300}, "method": {"name": "the phonons' Boltzmann equation with three-phonon, four-phonon and isotope scattering but none by spins, and wave-like tunnelling between branches, on forces from r²SCAN+U", "program": "The DFT code, phono3py 4.13 and FourPhonon 1.3, with our own scripts for the force constants", "known_error": "In our test of r²SCAN near 300 K on 7 crystals with such strongly damped phonons, it was typically a factor of 1.4 from the measured value, and mostly too low. None of those was a metal or a magnet, or held hydrogen."}, "notes": ["The conductivity is a mean over directions, for the perfect lattice as it is at 0 K, whether or not that survives to this temperature.", "The force constants were fitted to the forces in 70 randomly displaced supercells, with Born charges found by perturbation theory with PBEsol+U, on the crystal as relaxed in that, with a U of 3.5 eV on Fe.", "The forces are those of the antiferromagnetic state that was calculated, at 0 K. Heat that the spins carry is left out, and so is their scattering of phonons. That scattering would lower the lattice's part, above all where the spins are disordered. In our test at 300 K, MnF₂, MnO and MnTe, and NiO and Fe₂O₃ with a U, came out at 0.7 to 1.4 times their measured conductivities, but Cr₂O₃ at 3.4 times.", "The strongest bonds set the cubic forces' share, which says little of a loosely held atom.", "The carriers' medians are weighted by the heat that each mode carries, and that of the free path needn't be the product of the other two. These medians follow whichever modes still carry the heat, so more scattering can raise them.", "The carriers' speed along a direction is only its part that way, and the figures that name no direction are of the mean.", "Branches are counted from the lowest at each wavevector.", "The phonons' mesh has 315 wavevectors, and a listed mode's share of the heat is that of all its equivalent wavevectors together. The modes nearest Γ also stand for the longer waves that the mesh misses, so their shares, and those of the lowest frequencies, depend on the mesh.", "Tunnelling between branches is in the conductivity, and is left out of the shares of the heat and of the medians.", "An element's sites are numbered in the order in which the structure lists them.", "The heat capacity and the diffusivity too are the vibrations' alone.", "Wavevectors q are in the reciprocal axes of the conventional cell.", "The remaining notes are on the crystal's structure and ground state.", "In our tests on five chlorides and bromides, the gap in r²SCAN with a U was up to 1.5 eV too narrow.", "r²SCAN+U can choose the wrong magnetic order, or give one to a crystal that really has none."], "caution": "Some of these results are doubtful; see the notes after them.", "structure": {"cell": {"a": 8.776, "b": 3.859, "c": 14.117}, "sites": [["K", "4c", 0.06, 0.25, 0.1732], ["Fe", "4c", 0.3363, 0.25, 0.9483], ["Cl", "4c", 0.2262, 0.25, 0.7954], ["Cl", "4c", 0.3237, 0.25, 0.5071], ["Cl", "4c", 0.478, 0.25, 0.099]], "relaxed_in": "r²SCAN+U (U = 2.5 eV on Fe)", "starting_structure": "a measured one from the Crystallography Open Database"}, "values": {"conductivity_W_per_m_K": 1.1, "conductivity_by_axis_W_per_m_K": {"a": 0.84, "b": 1.8, "c": 0.73}, "isotopically_pure_conductivity_W_per_m_K": 1.1, "conductivity_in_100_nm_grains_W_per_m_K": 0.99, "conductivity_by_axis_within_one_100_nm_grain_W_per_m_K": {"a": 0.73, "b": 1.6, "c": 0.64}, "frequency_below_which_heat_is_carried_in_100_nm_grains_cm-1": {"50%": 50, "90%": 129}, "percent_of_heat_by_the_lowest_three_branches_in_100_nm_grains": 50, "lattice_thermal_diffusivity_mm2_per_s": 0.68, "isochoric_heat_capacity_MJ_per_m3_K": 1.65, "heat_carriers": {"median_free_path_nm": 6.9, "median_speed_km_per_s": 2.0, "median_lifetime_ps": 3.3, "percent_of_heat_capacity_that_carries_half_the_heat": 1.5}, "heat_carriers_along_the_best_direction": {"median_speed_km_per_s": 1.6, "median_lifetime_ps": 2.3, "percent_of_heat_capacity_that_carries_half_the_heat": 2.1}, "heat_carriers_along_the_worst_direction": {"median_speed_km_per_s": 1.7, "median_lifetime_ps": 5.5, "percent_of_heat_capacity_that_carries_half_the_heat": 0.23}, "frequency_below_which_heat_is_carried_cm-1": {"50%": 43, "90%": 121}, "percent_of_heat_by_frequency_cm-1": {"0 to 20": 15, "20 to 40": 30, "40 to 60": 19, "60 to 80": 13, "80 to 100": 7, "100 to 120": 5, "120 to 140": 3, "140 to 160": 1, "160 to 180": 2, "over 180": 3}, "percent_of_heat_by_branch": {"1": 22, "2": 17, "3": 17, "4": 8, "5": 6, "6": 3, "7 to 60": 27}, "modes_that_carry_the_most_heat": [{"branch": 3, "at": "q = (0, 1/15, 0)", "equivalent_wavevectors": 2, "frequency_cm-1": 25, "speed_km_per_s": 4.3, "lifetime_ps": 18, "percent_of_heat": 3.4}, {"branch": 3, "at": "q = (1/7, 0, 0)", "equivalent_wavevectors": 2, "frequency_cm-1": 18, "speed_km_per_s": 3.3, "lifetime_ps": 32, "percent_of_heat": 3.2}, {"branch": 1, "at": "q = (1/7, 1/15, 0)", "equivalent_wavevectors": 4, "frequency_cm-1": 16, "speed_km_per_s": 2.1, "lifetime_ps": 37, "percent_of_heat": 2.9}, {"branch": 2, "at": "q = (1/7, 1/15, 1/3)", "equivalent_wavevectors": 8, "frequency_cm-1": 27, "speed_km_per_s": 2.3, "lifetime_ps": 8.9, "percent_of_heat": 1.8}, {"branch": 1, "at": "q = (1/7, 1/15, 1/3)", "equivalent_wavevectors": 8, "frequency_cm-1": 22, "speed_km_per_s": 2.1, "lifetime_ps": 9.9, "percent_of_heat": 1.8}, {"branch": 3, "at": "q = (0, 0, 1/3)", "equivalent_wavevectors": 2, "frequency_cm-1": 30, "speed_km_per_s": 3.6, "lifetime_ps": 8.7, "percent_of_heat": 1.8}, {"branch": 5, "at": "q = (1/7, 1/15, 1/3)", "equivalent_wavevectors": 8, "frequency_cm-1": 43, "speed_km_per_s": 3.5, "lifetime_ps": 3.7, "percent_of_heat": 1.7}, {"branch": 2, "at": "q = (0, 1/15, 1/3)", "equivalent_wavevectors": 4, "frequency_cm-1": 23, "speed_km_per_s": 2.3, "lifetime_ps": 13, "percent_of_heat": 1.7}], "heat_capacity_weighted_anharmonic_linewidth_percent_of_frequency": 4.6, "cubic_forces_at_classical_thermal_displacements_percent_of_harmonic": 25, "four_phonon_percent_of_heat_carrying_phonons_scattering": 11, "tunnelling_percent_of_conductivity": 23}, "ground_state": {"method": "r²SCAN+U", "program": "dft", "energy_above_hull_meV_per_atom": 0, "magnetic_order": "antiferromagnetic", "kind_of_order_is_decided_in_this_method": false}, "notes_on_the_results": {"notes": ["The conductivity would be 11% higher without four-phonon scattering, and 1% lower in the relaxation-time approximation.", "Our own correction for the longest sound waves, which phono3py's mesh samples poorly, gives 9% of the conductivity.", "The grains' walls are taken to scatter every phonon. The conductivity in grains includes 0.26 W/(m K) of tunnelling, which was calculated again with the walls' scattering added to the modes' widths. The values by axis within one grain include tunnelling.", "Tunnelling isn't calculated again for the mean values without four-phonon scattering and with one isotope of each element, but is held at 0.26 W/(m K).", "By the fitted force constants, the lowest optical mode at Γ is 42 cm⁻¹, moving the atoms mostly along a, with 57% of its kinetic energy on Cl (26% on Cl2 and 23% on Cl3) and 38% on Fe; and the lowest mode of the waves that double the cell, at q = (0, 0, 1/2), is 25 cm⁻¹, moving the atoms mostly along a, with 53% of its kinetic energy on Cl (19% on Cl2 and 18% on Cl3), 29% on Fe and 18% on K. Under 40 cm⁻¹ the fit can be off by tens of cm⁻¹, and can hide a weak instability. A mode can be low because its atoms are heavy, so these shares needn't show which atom is held most loosely.", "At 300 K its phonons are strongly damped. Heat then also shifts their frequencies, which is left out, and can change the value by a third or more.", "A separate calculation of its harmonic spectrum, by frozen waves, found no imaginary mode at its own wavevectors.", "The remaining notes are on the crystal's structure and ground state.", "An atom of Fe has a shortest bond of 2.36 Å, against 2.49 in the starting structure.", "The magnetic order is undecided, since the lowest states are too close to rank with confidence."]}, "run_times": {"this_property": ["Drawing of randomly displaced supercells: 2 s on 4 vCPUs (AMD EPYC).", "r²SCAN+U single point, 74 runs (spin-polarised): from 30 s (80 atoms, 2 k-points) to 2.4 min (100 atoms, 4 k-points) on 16 vCPUs (AMD EPYC), summing to 75 min.", "PBEsol+U single point, 4 runs (20 atoms, spin-polarised): from 14 s (12 k-points, light settings) to 26 s (20 k-points) on 4 vCPUs (AMD EPYC), summing to 78 s.", "PBEsol+U single point (20 atoms, 84 k-points, spin-polarised): 17 s on 16 vCPUs (AMD EPYC).", "PBEsol+U search for the lowest filling of the orbitals, 2 runs (20 atoms, 6 k-points, spin-polarised, light settings): 17 to 50 s each on 4 vCPUs (AMD EPYC).", "PBEsol+U relaxation (20 atoms, 20 k-points, spin-polarised, 6 steps): 16 s on 16 vCPUs (AMD EPYC).", "PBEsol+U single point with band energies, 3 runs (20 atoms, 84 k-points, spin-polarised): from 30 s (bands at 121 k-points) to 34 s (bands at 96 k-points) on 16 vCPUs (AMD EPYC), summing to 97 s.", "PBEsol+U DFPT permittivity and Born charges with their ground state (20 atoms, 20 k-points, 80-point k-mesh for the field's response in a reduced basis, spin-polarised): 3.9 min on 16 vCPUs (AMD EPYC).", "phono3py and FourPhonon, phonon Boltzmann transport with three-phonon scattering and randomly sampled four-phonon processes, after a fit of force constants to given forces (20 atoms, 315 three-phonon q-points): 3.8 min on 16 vCPUs (AMD EPYC).", "Together these used 23 vCPU-hours."]}}